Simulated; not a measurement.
{"formula": "MgFeAlCr3O8", "space_group": "P1", "property": "a calculation that gave no result", "of": {"calculation": "magnetocrystalline anisotropy", "settings": {"functional": "r2SCAN", "self-consistent": false}}, "method": {"name": "magnetocrystalline anisotropy, for the crystal as relaxed in r²SCAN+U (U = 2.5 eV on Fe and 1 eV on Cr)", "program": "dft"}, "notes": ["The remaining notes are on the crystal's structure and ground state.", "In our tests on oxides, the gap in r²SCAN with a U missed measured ones by 0.5 eV on average, and was about as often too wide as too narrow.", "r²SCAN+U can choose the wrong magnetic order, or give one to a crystal that really has none.", "With a U, an order of the d orbitals can distort a crystal far more than it really does."], "caution": "The crystal's structure or ground state is in some doubt; see the notes after the results.", "structure": {"cell": {"a": 5.839, "b": 5.862, "c": 5.866, "alpha": 60.04, "beta": 60.52, "gamma": 89.72}, "sites": [["Mg", "1a", 0, 0, 0], ["Fe", "1a", 0.2434, 0.7534, 0.499], ["Al", "1a", 0.6239, 0.3755, 0.2494], ["Cr", "1a", 0.1236, 0.3758, 0.2487], ["Cr", "1a", 0.6241, 0.8767, 0.7475], ["Cr", "1a", 0.6258, 0.374, 0.746], ["O", "1a", 0.3842, 0.611, 0.777], ["O", "1a", 0.3951, 0.611, 0.2221], ["O", "1a", 0.3972, 0.1678, 0.2205], ["O", "1a", 0.4101, 0.1461, 0.7083], ["O", "1a", 0.8322, 0.603, 0.7901], ["O", "1a", 0.8539, 0.5895, 0.2683], ["O", "1a", 0.8551, 0.1419, 0.2699], ["O", "1a", 0.868, 0.1361, 0.7221]], "relaxed_in": "r²SCAN+U (U = 2.5 eV on Fe and 1 eV on Cr)", "starting_structure": "a calculated one from the Materials Project"}, "ground_state": {"method": "r²SCAN+U", "program": "dft", "energy_above_hull_meV_per_atom": 4, "magnetic_order": "antiferromagnetic"}, "notes_on_the_results": {"notes": ["The anisotropy is not settled, since the spins' response to spin–orbit coupling comes out unstable. An unstable response may be the method's fault, or the calculated collinear order may be no minimum.", "The remaining notes are on the crystal's structure and ground state.", "The crystal's structure is within 0.1 Å of space group R3m.", "The crystal's relaxation began in space group R3m with 14 atoms in the primitive cell, and didn't keep that symmetry.", "In rougher runs, whose k-points may differ, another magnetic order lies only 1.9 meV per Fe or Cr atom above the one that is given, and has a gap in r²SCAN+U that is about 0.3 eV narrower."]}, "run_times": {"this_calculation": ["r²SCAN single point with force-theorem magnetic anisotropy, stopped by an error, 3 runs (28 atoms, 32 k-points, spin-polarised): 2.0 to 3.0 min each on 16 vCPUs (AMD EPYC), summing to 7.6 min."]}}